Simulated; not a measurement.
{"formula": "Ba3SnO4", "space_group": "Pmn2_1", "property": "point defect", "of": {"defect": "Ba vacancy", "site": ["Ba", "2a", 0, 0.2431, 0]}, "method": {"name": "r²SCAN supercell at one k-point, searched from several starting structures in PBEsol, corrected for its size, and set against HSE06's band edges", "program": "VASP 6.6.1, with our DFT code for the band edges and the permittivity, and pydefect 0.10.1 for the correction"}, "notes": ["Only the nearest neighbours are listed, so longer bonds may be left out.", "The remaining notes are on the crystal's structure and ground state.", "The gap in r²SCAN is typically 20 to 30% too narrow, by our tests."], "caution": "Some of these results are doubtful; see the notes after them.", "values": {"stable_charges": null, "transition_levels": null, "formation_energy_with_fermi_level_at_valence_band_top_eV": null, "formation_energy_with_fermi_level_in_mid_gap_eV": null}, "structure": {"cell": {"a": 10.451, "b": 5.561, "c": 5.574}, "sites": [["Ba", "2a", 0, 0.2431, 0], ["Ba", "4b", 0.2506, 0.7486, 0.0081], ["Sn", "2a", 0, 0.7514, 0.5087], ["O", "2a", 0, 0.1163, 0.4806], ["O", "2a", 0, 0.7357, 0.8742], ["O", "4b", 0.2491, 0.2394, 0.022]], "relaxed_in": "r²SCAN", "starting_structure": "a calculated one from the Alexandria database"}, "ground_state": {"method": "r²SCAN", "program": "our DFT code", "energy_above_hull_meV_per_atom": 74, "magnetic_order": "none"}, "notes_on_the_results": {"notes": ["By its imaginary polar vibration the perfect crystal would distort at 0 K, and these numbers are for the undistorted form.", "Charges from +2 to −2 were calculated, in a supercell of 64 atoms whose images lie 11.1 Å apart. There, at one mean-value k-point, away from Γ, VASP relaxed 29 defect structures with PBEsol, and then, with r²SCAN, the best at each charge that the defect held. A relaxation stops, often at its first step in the second functional, once it is predicted to gain under 4 meV more in the first or 8 meV in the second, and that gain is counted. One that runs out of steps may have up to 50 meV left. The size correction (after Kumagai and Oba) uses a static permittivity taken as 26 to over 200 by axis. In our DFT code's perturbation theory with r²SCAN a polar vibration is imaginary, at 136i cm⁻¹, so the crystal has no static permittivity of its own, and that vibration is taken as real and very soft. Of two sites it is on the one that is lowest at a charge of −2, by 0.14 eV in PBEsol. Its other charges were started only there, and on another site its levels may differ.", "The band edges are HSE06's, by our DFT code, 2.9 eV apart. Aligned by the mean electrostatic potential, HSE06's valence-band top lies 0.37 eV below r²SCAN's, and its conduction-band bottom 0.29 eV above r²SCAN's, whose gap is 2.23 eV with the supercell's settings. These values leave out spin–orbit coupling, which hardly changes the ground state's gap. Unless it is said below, a deep level stays put while those edges move, so its depth changes by that edge's shift.", "The defect's levels aren't settled, since at a charge of +2 the whole cell rearranged. Started from the same rearrangement, the perfect supercell gains nothing that matters in PBEsol, so the rearrangement is the defect's own, and reaches too far for this cell.", "The study goes on without counting those runs of the defect, so none of the numbers below is settled. Started from the distortion around one of the defect's states, the perfect supercell falls by 0.16 eV in PBEsol, and each state's energy may hold a gain of that kind. As the Fermi level rises through the gap, the defect's charge goes from +2 to 0, then −2. (+2/0) lies 0.54 eV above the valence-band top and 2.36 eV below the conduction-band bottom. It takes more than one electron at once (negative U), and there the charge +1 lies 0.16 eV higher. (0/−2) lies 1.06 eV above the valence-band top and 1.84 eV below the conduction-band bottom. It takes more than one electron at once, but there the charge −1 lies 0.05 eV higher with its hole self-trapped (and its self-interaction taken out), so near that a negative U isn't shown.", "At a charge of −2, its 6 nearest O (at first 2.61 to 2.98 Å away) move by 0.1 to 0.5 Å outwards. At a charge of 0, one O atom nearby moves 1.0 Å, and then has 1 Sn at 1.99 Å and 2 Ba at 2.77 Å, while 3 other O atoms move 0.6 to 0.7 Å. At a charge of +2, one O atom nearby moves 1.7 Å away from the site, and then has 1 Sn at 1.95 Å and 2 Ba at 2.69 Å, while one other O atom moves 1.0 Å.", "Formation energy, not settled: 0.28 eV with the Fermi level in mid-gap (−0.01 eV at the valence-band top and −2.62 eV at the conduction-band bottom), under the conditions of growth that favour the defect most, with a chemical potential, counted from the element at 0 K, of −1.94 eV for Ba, in equilibrium with solid BaO from the Materials Project, solid BaSn₂ from the Materials Project and solid Ba₂SnO₄ from the Materials Project. Where the energy is below zero, the defect would form until it had moved the Fermi level. These energies put the crystal 74 meV per atom above its competing phases of other formulas, so it is taken as level with them, which narrows the chemical potentials' range or fixes them.", "At a charge of −1 the defect can capture an electron from the conduction-band bottom, which frees 1.89 eV. Its luminescence isn't settled, since its levels aren't, so these numbers are only for information. The atoms then move, by 4.4 amu^½ Å in mass-weighted distance, and give 0.97 eV to phonons, so the emission peaks at 0.92 eV. Of that relaxation, 0.28 eV is the correction for the cell's size, mostly for the ions' polarisation beyond it. The motion and its forces are only those within the cell. By the forces that set off that motion, the phonons' mean energy is 43 meV, and so the Huang–Rhys factor is 23. That makes the band 0.48 eV wide at half its height in the cold, and 0.58 eV at 300 K. The two states' parabolas cross 0.22 eV up, which is the classical barrier to capture without light. Any error in HSE06's gap passes into these energies. This capture is at the level (−1/−2), 1.00 eV above the valence-band top and 1.89 eV below the conduction-band bottom. That isn't among the levels above, since the state at a charge of −1 misses being stable by 0.05 eV where it comes nearest. In that state the hole traps itself. 35% of its orbital is on one Sn, with 36% in all on two O nearby. The Sn's 3 bonds to O, of 2.06 to 2.26 Å, shorten by between 0.03 and 0.07 Å.", "At a charge of +2 at least one starting structure didn't settle, or rearranged the whole cell, and is left out. At a charge of 0 or above, the vacancy's holes can bond the anions around it in many ways. So further starting structures brought those anions together, or moved one towards the empty site. The most promising new structures, if any, were also relaxed in r²SCAN, and count where it finds them clearly lower. A still lower one isn't ruled out.", "These further numbers aren't settled. Another state at a charge of +2 isn't counted, since the whole cell rearranged. If it is counted, then by r²SCAN's own states, at +2, +1, 0, −1 and −2, without the trapped one, (+2/0) lies 0.91 eV above the valence-band top.", "The remaining notes are on the crystal's structure and ground state.", "The crystal's relaxation moved far from the starting structure."], "on_the_method": {"known_error": "This sort of defect wasn't checked systematically, but donors' levels deeper than 0.1 eV were 0.4 eV from measured ones on average, and anion vacancies' 0.6 eV; formation energies were 0.5 eV off for Schottky and Frenkel pairs, nearly all in halides, and a like calculation of neutral oxygen vacancies was 0.8 eV off."}}, "run_times": {"this_property": ["Our DFT code, r²SCAN single point (16 atoms, 36 k-points): 12 s on 4 vCPUs (AMD EPYC).", "Our DFT code, HSE06 single point with band energies (16 atoms, 32 k-points, bands at 1 k-point): 95 s on 16 vCPUs (AMD EPYC).", "Our DFT code, r²SCAN single point with band energies (16 atoms, 64 k-points, bands at 4 k-points): 21 s on 4 vCPUs (AMD EPYC).", "Our DFT code, r²SCAN DFPT Γ-point phonons, permittivity and Born charges with their ground state (16 atoms, 36 k-points, further k-points of its own for the field's response): 74 s on 16 vCPUs (AMD EPYC).", "pydefect, finite-size charge corrections, 35 runs: 2 to 6 s each on 4 vCPUs, summing to 1.9 min.", "Its runs, timed or not, include those on the perfect crystal, and any on an element, but not those behind its hull of competing phases."]}}